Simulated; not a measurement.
{"formula": "PtPb", "space_group": "P6_3/mmc", "property": "relaxed structure and ground state", "method": {"name": "r²SCAN+rVV10", "program": "dft", "spin_orbit_shift_from": {"band gap": "r²SCAN+rVV10+SOC", "formation energy": "r²SCAN+rVV10+SOC"}, "in_general": "The crystal is relaxed with density functional theory in a plane-wave PAW code, using r²SCAN+rVV10, with spin. That is r²SCAN, a meta-GGA functional, with the nonlocal rVV10 term for dispersion forces. DFT starts from a learned potential's guess (PET-MAD or PET-OMat) where that lies near the starting structure, and from the starting structure too where the guess goes far. A few collinear magnetic orders are tried wherever a moment survives, and the relaxation keeps the starting symmetry unless such an order lowers it. All this is at 0 K, for perfectly ordered crystals, without zero-point energy, spin–orbit coupling or a Hubbard U."}, "values": {"volume_Å3_per_atom": 21.94, "density_g_per_cm3": 15.22, "formation_energy_eV_per_atom": -0.285, "cohesive_energy_eV_per_atom": 4.9, "band_gap_eV": 0.0, "formation_energy_with_spin_orbit_eV_per_atom": -0.207, "band_gap_with_spin_orbit_eV": 0.0, "magnetic_order": "none"}, "structure": {"cell": {"a": 4.294, "c": 5.496}, "sites": [["Pt", "2a", 0, 0, 0], ["Pb", "2c", "1/3", "2/3", 0.25]], "relaxed_in": "r²SCAN+rVV10", "starting_structure": "a calculated one from the Materials Project", "before_relaxation": {"space_group": "P6_3/mmc", "cell": {"a": 4.327, "c": 5.525}, "sites": [["Pt", "2a", 0, 0, 0], ["Pb", "2c", "1/3", "2/3", 0.25]]}}, "notes_on_the_results": {"notes": ["Relaxed PtPb: space group P6_3/mmc, 4 atoms in the primitive cell, 21.94 Å³ per atom, 15.22 g/cm³", "Neighbours: Pt has 2 Pt at 2.75 Å and 6 Pb at 2.83 Å. Pb has 6 Pt at 2.83 Å. The shortest Pb–Pb distance is 3.70 Å.", "Formation energy: −0.285 eV per atom, from fcc Pt (space group Fm-3m) and fcc Pb (space group Fm-3m).", "Magnetism: no moments. No lower state came from starting with parallel spins.", "Band gap (r²SCAN+rVV10): none, so it is a metal. The density of states at the Fermi level, averaged over about 0.1 eV, is 0.45 per eV per atom.", "In r²SCAN+rVV10 it is a metal with spin–orbit coupling and without it. The coupling raises the density of states at the Fermi level by 0.02 per eV per atom, to 0.47.", "In r²SCAN+rVV10 the coupling raises the formation energy by 0.078 eV per atom, to −0.207."]}, "run_times": {"this_calculation": ["r²SCAN+rVV10 single point, 4 runs (4 atoms): from 4 s (448 k-points, light settings) to 5 s (448 k-points, spin-polarised, light settings) on 4 vCPUs (AMD EPYC), summing to 19 s.", "r²SCAN+rVV10 relaxation (4 atoms, 567 k-points, 5 steps): 10 s on 4 vCPUs (AMD EPYC).", "r²SCAN+rVV10 relaxation (4 atoms, 3,072 k-points, 5 steps): 13 s on 16 vCPUs (AMD EPYC).", "r²SCAN+rVV10 single point with band energies (4 atoms, 567 k-points, bands at 201 k-points): 8 s on 4 vCPUs (AMD EPYC).", "r²SCAN+rVV10 single point with density of states (4 atoms, 2,156 k-points): 10 s on 4 vCPUs (AMD EPYC).", "r²SCAN+rVV10+SOC single point with density of states (4 atoms, 2,156 k-points): 16 s on 16 vCPUs (Intel Xeon).", "Together these used 11 vCPU-minutes."]}}